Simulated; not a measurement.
{"formula": "Sc2Pt2In3Ge", "space_group": "Cm", "property": "orbital make-up of the electronic states", "method": {"name": "r²SCAN, with Löwdin's projections of the states", "program": "our DFT code", "known_error": "In our tests on 61 crystals, our DFT code and VASP agreed within 0.05 eV on a centre and 1 point on a share nine times in ten, but another choice of orbitals often changes a share by 10 to 60% of itself, and typically moves a centre by 0.1 eV, or by 0.3 for an early metal's d and 0.7 for a metal's p."}, "notes": ["Our DFT code projects the states on free atoms' orbitals, made orthogonal by Löwdin's method, and our own script averages over energy, so counts and shares are approximate.", "A shell's centre is the mean energy of the middle 80% of its filled states, over all its element's atoms, and its marks are the means around their 10% and 90% points. Its count includes its share of the bonds, so a formally empty shell has one too.", "Energies are from the Fermi level, and states are counted down to −12 eV, or −17 for Sc 3d, In 5s, In 5p, Ge 4s and Ge 4p. A shell may have gaps between its marks, so its centre is a mean and needn't be a level. Weight in a distant band can pull a mark far out, and the centre too.", "Densities of states are of both spins, and are converged to about 5%, except beside narrow peaks and in dips. Those at the Fermi level are averaged over about 0.1 eV, so beside a steep edge they take in its tail.", "The rest of the states lies in shells that aren't named, such as most elements' outer s, or in no orbital, as between the atoms. Most metals' empty p shells aren't projected on, so their neighbours' counts and shares take in part of that weight.", "The d shell of Sc is wide enough to take in part of the neighbours' states, so its weight in the filled states and at the Fermi level can be too high.", "These states are calculated without spin–orbit coupling, which would split In 5p and Pt 5d."], "structure": {"cell": {"a": 10.158, "b": 4.31, "c": 7.192, "beta": 91.83}, "sites": [["Sc", "2a", 0, 0, 0], ["Sc", "2a", 0.1601, 0, 0.5395], ["Pt", "2a", 0.2774, 0, 0.9789], ["Pt", "2a", 0.8683, 0, 0.5213], ["In", "2a", 0.4363, 0, 0.2979], ["In", "2a", 0.4615, 0, 0.7118], ["In", "2a", 0.7094, 0, 0.2094], ["Ge", "2a", 0.7225, 0, 0.802]], "relaxed_in": "r²SCAN", "starting_structure": "a calculated one from the Open Quantum Materials Database"}, "values": {"filled_shells": {"Sc 3d": {"electrons_per_atom": 1.8, "centre_eV": -2.14, "lower_mark_eV": -6.0, "upper_mark_eV": -0.3}, "Pt 5d": {"electrons_per_atom": 9.0, "centre_eV": -4.0, "lower_mark_eV": -5.5, "upper_mark_eV": -2.4}, "In 5s": {"electrons_per_atom": 1.1, "centre_eV": -6.5, "lower_mark_eV": -9.3, "upper_mark_eV": -2.2}, "In 5p": {"electrons_per_atom": 2.3, "centre_eV": -3.55, "lower_mark_eV": -8.0, "upper_mark_eV": -0.8}, "Ge 4s": {"electrons_per_atom": 1.4, "centre_eV": -9.47, "lower_mark_eV": -11.1, "upper_mark_eV": -3.3}, "Ge 4p": {"electrons_per_atom": 3.0, "centre_eV": -4.07, "lower_mark_eV": -7.3, "upper_mark_eV": -1.1}}, "states_at_the_fermi_level_per_eV_per_atom": 0.25, "mean_states_per_eV_per_atom_in_ranges_from_the_fermi_level": {"−1.5 to 0 eV": 0.43, "−0.3 to 0 eV": 0.29, "0 to 0.3 eV": 0.22, "0 to 1.5 eV": 0.67}, "shares_at_the_fermi_level_percent": {"Sc 3d": 49, "In 5p": 24, "Pt 5d": 11, "Ge 4p": 6, "In 5s": 2, "Ge 4s": 1, "the rest": 7}, "states_at_the_fermi_level_per_eV_per_atom_of_its_element": {"Sc 3d": 0.48, "Pt 5d": 0.11, "In 5s": 0.013, "In 5p": 0.16, "Ge 4s": 0.022, "Ge 4p": 0.12}}, "ground_state": {"method": "r²SCAN", "program": "our DFT code", "energy_above_hull_meV_per_atom": 84, "magnetic_order": "none"}, "notes_on_the_results": {"notes": ["Within 1.5 eV of the Fermi level the density of states, per eV and atom and averaged over about 0.1 eV, is highest (1.12) at +1.40 eV. Within 1.5 eV of the Fermi level it is lowest (0.22) at +0.15 eV."]}, "run_times": {"this_property": ["Our DFT code, r²SCAN single point with density of states (8 atoms, 405 k-points, 2,601-point k-mesh for the density of states): 70 s on 16 vCPUs (AMD EPYC)."]}}